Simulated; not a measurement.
{"formula": "Cs2Pt3Se4", "space_group": "Fmmm", "property": "Raman spectrum", "method": {"name": "harmonic modes at Γ, from force constants by displacements in r²SCAN+rVV10, and Born charges and Raman tensors by perturbation theory in r²SCAN, with Placzek's formula for a powder's areas at 532 nm and 300 K, off resonance", "program": "The DFT code, with our own scripts for the modes, their symmetries and their areas", "known_error": "In our tests on 40 insulators, half of 110 measured Raman lines were met within 1.4%, and nine in ten within 7%; the line of largest area was the one that is measured strongest in 8 of 10 crystals (whose spectra we took from memory), and no efficiency was set against a measured one."}, "notes": ["Strongest means of largest area. Widths aren't calculated, and a narrow line may stand taller.", "Only a few kinds of bond are examined in naming a mode's motion, so it may also stretch others.", "The values leave out spin–orbit coupling.", "The remaining notes are on the crystal's structure and ground state.", "The gap in r²SCAN+rVV10 is typically 20 to 30% too narrow, by our tests."], "caution": "Some of these results are doubtful; see the notes after them.", "structure": {"cell": {"a": 6.613, "b": 11.379, "c": 13.627}, "sites": [["Cs", "8i", 0, 0, 0.3525], ["Pt", "4a", 0, 0, 0], ["Pt", "8e", 0.25, 0.25, 0], ["Se", "16m", 0, 0.1674, 0.1157]], "relaxed_in": "r²SCAN+rVV10", "starting_structure": "a calculated one from the Materials Project"}, "values": {"lines_allowed_by_symmetry": 9, "strongest_line_cm-1": 239, "strongest_line_percent_of_area": 30, "strongest_line_efficiency_1e-9_per_cm_per_sr": 1100, "total_efficiency_1e-9_per_cm_per_sr": 3800, "lines": [{"frequency_cm-1": 53, "symmetry": "B3g", "area_percent_of_strongest": "<1", "kinetic_energy_and_motion": "Cs 100%"}, {"frequency_cm-1": 59, "symmetry": "B2g", "area_percent_of_strongest": 1, "kinetic_energy_and_motion": "Cs 100%"}, {"frequency_cm-1": 68, "symmetry": "Ag", "area_percent_of_strongest": 15, "kinetic_energy_and_motion": "Cs 100%"}, {"frequency_cm-1": 163, "symmetry": "B2g", "area_percent_of_strongest": 57, "kinetic_energy_and_motion": "Se 100%; stretches Pt–Se"}, {"frequency_cm-1": 164, "symmetry": "B3g", "area_percent_of_strongest": 88, "kinetic_energy_and_motion": "Se 100%; stretches Pt–Se"}, {"frequency_cm-1": 183, "symmetry": "B1g", "area_percent_of_strongest": 28, "kinetic_energy_and_motion": "Se 100%; stretches Pt–Se"}, {"frequency_cm-1": 184, "symmetry": "Ag", "area_percent_of_strongest": 47, "kinetic_energy_and_motion": "Se 100%; stretches Pt–Se"}, {"frequency_cm-1": 202, "symmetry": "B3g", "area_percent_of_strongest": 2, "kinetic_energy_and_motion": "Se 100%; stretches Pt–Se"}, {"frequency_cm-1": 239, "symmetry": "Ag", "area_percent_of_strongest": 100, "kinetic_energy_and_motion": "Se 100%; stretches Pt–Se"}], "optical_modes_by_where_symmetry_allows_them": {"Raman": "3Ag + B1g + 2B2g + 3B3g", "infrared": "4B1u + 5B2u + 4B3u", "neither Raman nor infrared": "2Au"}, "mean_electronic_permittivity": 6.56}, "ground_state": {"method": "r²SCAN+rVV10", "program": "dft", "energy_above_hull_meV_per_atom": 0, "magnetic_order": "none"}, "notes_on_the_results": {"notes": ["The line at 164 cm⁻¹ is 88% as strong as the strongest, so a small error could make them change places.", "In the vibration at 239 cm⁻¹, with the largest move of an atom taken as 0.1 Å, the first-order changes of length include +0.06 to +0.07 Å for Pt–Se (2.47 Å long) and −0.09 to −0.01 Å for Cs–Se (3.75 to 3.84 Å long, and changing most at 3.75).", "With a least direct gap of only 1.53 eV in r²SCAN+rVV10, the Raman strengths are rough, and in our test a gap of 1.2 eV gave ZnO the wrong strongest line. They grow fast as a gap narrows, so any error in the gap shows in them, and a laser of 2.33 eV that is near the real gap, or above it, gives other strengths, by resonance.", "A separate calculation of its harmonic spectrum, by frozen waves, found no imaginary mode at its own wavevectors."]}, "run_times": {"this_property": ["r²SCAN+rVV10 finite-difference Γ-point phonons with their ground state (9 atoms, 63 k-points): 43 s on 16 vCPUs (AMD EPYC).", "r²SCAN DFPT permittivity and Born charges with their ground state (9 atoms, 63 k-points, 243-point k-mesh for the density and further k-points of its own for the field's response): 55 s on 16 vCPUs (AMD EPYC).", "r²SCAN DFPT Raman tensors and χ⁽²⁾ with their ground state (9 atoms, 4×4×4 k-mesh, 5×5×5 k-mesh for the density and further k-points of its own for the field's response): 4.1 min on 16 vCPUs (Intel Xeon).", "Together these used 92 vCPU-minutes."]}}